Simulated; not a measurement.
{"formula": "NiRh4Pd", "space_group": "P4/mmm", "property": "orbital make-up of the electronic states", "method": {"name": "r²SCAN, with Löwdin's projections of the states", "program": "our DFT code", "known_error": "In our tests on 61 crystals, our DFT code and VASP agreed within 0.05 eV on a centre and 1 point on a share nine times in ten, but another choice of orbitals often changes a share by 10 to 60% of itself, and typically moves a centre by 0.1 eV, or by 0.3 for an early metal's d and 0.7 for a metal's p."}, "notes": ["Our DFT code projects the states on free atoms' orbitals, made orthogonal by Löwdin's method, and our own script averages over energy, so counts and shares are approximate.", "A shell's centre is the mean energy of the middle 80% of its filled states, over all its element's atoms, and its marks are the means around their 10% and 90% points. Its count includes its share of the bonds, so a formally empty shell has one too.", "Energies are from the Fermi level, and states are counted down to −12 eV. A shell may have gaps between its marks, so its centre is a mean and needn't be a level. Weight in a distant band can pull a mark far out, and the centre too.", "Densities of states are of both spins, and are converged to about 5%, except beside narrow peaks and in dips. Those at the Fermi level are averaged over about 0.1 eV, so beside a steep edge they take in its tail.", "The rest of the states lies in shells that aren't named, such as most elements' outer s, or in no orbital, as between the atoms. Most metals' empty p shells aren't projected on, so their neighbours' counts and shares take in part of that weight.", "The remaining notes are on the crystal's structure and ground state.", "r²SCAN can give a metal moments that are too large, or that the real one lacks, and can choose the wrong order."], "caution": "The crystal's structure or ground state is in some doubt; see the notes after the results.", "values": {"filled_shells": {"Ni 3d": {"electrons_per_atom": 8.7, "centre_eV": -2.22, "lower_mark_eV": -4.2, "upper_mark_eV": -0.6}, "Rh 4d": {"electrons_per_atom": 8.2, "centre_eV": -2.96, "lower_mark_eV": -5.3, "upper_mark_eV": -0.6}, "Pd 4d": {"electrons_per_atom": 9.2, "centre_eV": -3.17, "lower_mark_eV": -5.3, "upper_mark_eV": -0.9}}, "states_at_the_fermi_level_per_eV_per_atom": 1.43, "mean_states_per_eV_per_atom_in_ranges_from_the_fermi_level": {"−1.5 to 0 eV": 1.48, "−0.3 to 0 eV": 1.53, "0 to 0.3 eV": 1.38, "0 to 1.5 eV": 0.88}, "shares_at_the_fermi_level_percent": {"Rh 4d": 73, "Ni 3d": 13, "Pd 4d": 11, "the rest": 4}, "states_at_the_fermi_level_per_eV_per_atom_of_its_element": {"Ni 3d": 1.07, "Rh 4d": 1.55, "Pd 4d": 0.9}}, "structure": {"cell": {"a": 2.684, "c": 11.266}, "sites": [["Ni", "1a", 0, 0, 0], ["Rh", "2g", 0, 0, 0.3225], ["Rh", "2h", 0.5, 0.5, 0.1572], ["Pd", "1d", 0.5, 0.5, 0.5]], "relaxed_in": "r²SCAN", "starting_structure": "a calculated one from the Alexandria database"}, "ground_state": {"method": "r²SCAN", "program": "our DFT code", "energy_above_hull_meV_per_atom": 71, "magnetic_order": "ferromagnetic", "kind_of_order_is_decided_in_this_method": false}, "notes_on_the_results": {"notes": ["Within 1.5 eV of the Fermi level the density of states, per eV and atom and averaged over about 0.1 eV, is highest (1.67) at −1.45 eV. Within 1.5 eV of the Fermi level it is lowest (0.27) at the upper end of that range.", "The remaining notes are on the crystal's structure and ground state.", "The magnetic order is undecided, since the lowest states are too close to rank with confidence."]}, "run_times": {"this_property": ["Our DFT code, r²SCAN single point with density of states, 2 runs (6 atoms, 3,456-point k-mesh for the density of states, spin-polarised): 33 s (676 k-points) and 52 s (2,000 k-points) on 16 vCPUs."]}}